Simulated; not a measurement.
{"formula": "Zr2AuZn", "space_group": "I4/mmm", "property": "magnetic moments under pressure", "method": {"name": "r²SCAN, from cells of slightly less and more volume with the shape and atoms relaxed, at 0 K", "program": "dft", "known_error": "In our tests of r²SCAN on three strongly magnetic metals, the net moment's fall with pressure was within 12% of the measured one in two of them, but three times too small in YFe₂, and in 29 crystals whose d ln m/d ln V was 1 or more, another meta-GGA found no magnetic order in half, and typically differed by a factor of two in the rest."}, "notes": ["The values leave out spin–orbit coupling."], "caution": "The crystal's structure or ground state is in some doubt; see the notes after the results.", "structure": {"cell": {"a": 4.31, "c": 8.188}, "sites": [["Zr", "4d", 0, 0.5, 0.25], ["Au", "2a", 0, 0, 0], ["Zn", "2b", 0, 0, 0.5]], "relaxed_in": "r²SCAN", "starting_structure": "a calculated one from the Alexandria database"}, "values": {"log_moment_slope_with_log_volume": 3.93, "hydrostatic_bulk_modulus_GPa": 111}, "ground_state": {"method": "r²SCAN", "program": "dft", "energy_above_hull_meV_per_atom": 64, "magnetic_order": "antiferromagnetic"}, "notes_on_the_results": {"notes": ["With 2% less and more volume (steps of 0.02 in ln V), and the shape and atoms relaxed, in the same magnetic order, the pressure changes by +2.30 and −2.16 GPa, which is a bulk modulus of 111 GPa. Each 1% of volume changes a by 0.49% and c by 0.03%.", "The integral of the spin density's size, which is 0.27 μB per atom, changes by −8.47% when squeezed and by +7.26% when stretched, so d ln m/d ln V is 3.93.", "The remaining notes are on the crystal's structure and ground state.", "DFT often gives a metal weak moments that the real one lacks, so this one's may not be real.", "In its magnetic order, a distortion shifts atoms by up to 0.03 Å, which is averaged out in the structure that is given."]}, "run_times": {"this_property": ["r²SCAN relaxation in a fixed cell, 8 runs (16 atoms, 300 k-points, spin-polarised): from 40 s (1 step) to 1.8 min (4 steps) on 16 vCPUs (Intel Xeon), summing to 9.2 min."]}}